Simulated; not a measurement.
{"formula": "MgS", "space_group": "F-43m", "property": "relaxed structure and ground state", "method": {"name": "r²SCAN", "program": "VASP 6.6.1", "in_general": "The crystal is relaxed with density functional theory in VASP, a plane-wave PAW code, using r²SCAN, a meta-GGA functional, with spin. DFT starts from a learned potential's guess (PET-MAD or PET-OMat) where that lies near the starting structure, and from the starting structure too where the guess goes far. A few collinear magnetic orders are tried wherever a moment survives, and the relaxation keeps the starting symmetry unless such an order lowers it. All this is at 0 K, for perfectly ordered crystals, without zero-point energy, spin–orbit coupling, a Hubbard U or long-range dispersion forces. VASP gives the energies, forces and stresses, and our own optimiser moves the atoms and the cell, with the stress corrected for the finite cutoff."}, "values": {"volume_Å3_per_atom": 22.59, "density_g_per_cm3": 2.07, "formation_energy_eV_per_atom": -1.653, "cohesive_energy_eV_per_atom": 3.97, "band_gap_eV": 4.15, "least_direct_gap_eV": 4.15, "magnetic_order": "none"}, "structure": {"cell": {"a": 5.654}, "sites": [["Mg", "4a", 0, 0, 0], ["S", "4c", 0.25, 0.25, 0.25]], "relaxed_in": "r²SCAN", "starting_structure": "a calculated one from the Open Quantum Materials Database", "before_relaxation": {"space_group": "F-43m", "cell": {"a": 5.68}, "sites": [["Mg", "4a", 0, 0, 0], ["S", "4c", 0.25, 0.25, 0.25]]}}, "notes_on_the_results": {"notes": ["Relaxed MgS: space group F-43m, 2 atoms in the primitive cell, 22.59 Å³ per atom, 2.07 g/cm³", "Neighbours: Mg has 4 S at 2.45 Å [MgS₄ tetrahedron]. S has 4 Mg at 2.45 Å. The shortest Mg–Mg distance is 4.00 Å.", "Formation energy: −1.653 eV per atom, from hcp Mg (space group P6_3/mmc) and orthorhombic S₈ (space group Fddd).", "Magnetism: no moments survive from a start with parallel spins.", "Band gap (r²SCAN): 4.15 eV, direct, at Γ."]}, "run_times": {"this_calculation": ["VASP, r²SCAN single point, 2 runs (2 atoms): 19 s (5×5×5 k-mesh, spin-polarised, light settings) and 22 s (432 k-points) on 4 vCPUs (AMD EPYC).", "The learned potential PET-OMat, finite-difference Hessian to precondition DFT's relaxation (2 atoms): 7 s on 4 vCPUs (Intel Xeon).", "VASP, r²SCAN relaxation (2 atoms, 5×5×5 k-mesh, 3 steps): 31 s on 4 vCPUs (AMD EPYC).", "VASP, r²SCAN single point with band energies (2 atoms, 6×6×6 k-mesh, bands at 77 k-points): 31 s on 4 vCPUs (AMD EPYC).", "Together these used 7.3 vCPU-minutes."]}}